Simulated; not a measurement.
{"fragment": "SiO", "formula": "SiO", "face": "Mo(321)", "about": "Part of a network of reactions for the thermal atomic layer deposition of Mo on itself. The slab was cut from the crystal at rev-vdW-DF2's lattice (a = 3.149 Å), and is 8.2 Å thick, with its lowest 45% of atoms held. It has narrow (110) terraces, between close-packed steps. In rev-vdW-DF2's tests of this slab with Cl, CO and an adatom, a finer k-mesh than the energies' moved an energy of adsorption by up to 0.02 eV (0.9%), a wider cell (where the site was the same) by 0.010 eV (0.5%), and more held layers by 0.007 eV (0.4%), where the percentages are of those energies' mean size.", "method": "Plane-wave PAW DFT. rev-vdW-DF2 made the structures and vibrations, from starts that learned potentials proposed, and r²SCAN+rVV10, optB88-vdW and RPBE are single points on those structures. optB88-vdW is close kin to rev-vdW-DF2, so their agreement shows little, and RPBE has no dispersion, so it binds large fragments too weakly. A star marks what is adsorbed. Each fragment is alone in its cell on a clean face, where a film that grows is crowded and rough. Energies are electronic, with no zero-point energy unless they say so. The slab is Mo66, with its lowest 30 atoms held, in a cell of 1.11 nm² by 22.5 Å, with a dipole correction. Its k-mesh is 2×2 shifted for structures and 3×3 for energies, which are extrapolated from a Gaussian smearing of 0.2 eV. Each energy had a search for lower electronic states. rev-vdW-DF2's also tested for a magnet, and the other methods have spin only where it found one. Free molecules and solids were relaxed in rev-vdW-DF2 too, in cells and meshes of their own, and each method has one cutoff for them and the slab. Atoms count as bonded within 1.22 times the sum of their covalent radii plus 0.1 Å, and hollows of different stacking aren't told apart. Wavenumbers are with the slab held still, so by the reduced mass the stretch of a bond to one of its atoms is too low, by up to about half where that atom is much the lighter.", "search": "The learned potential PET-MAD relaxed 40 starts, which were made by docking it at random sites. It then tried 16 changes to the lowest. Another learned potential relaxed 48 more starts. DFT relaxed 2 of the proposed structures.", "known_errors": ["Against 9 binding energies of H, O and small molecules on Ru, Rh and Ir, derived from measurements, the mean absolute error was 0.33 eV (29% of the mean size) in rev-vdW-DF2, 0.49 (43%) in r²SCAN+rVV10, 0.33 (29%) in optB88-vdW and 0.29 (25%) in RPBE. In rev-vdW-DF2, all of them were too strong. RPBE's error is mostly that of NH₃ and two alkanes, which it binds too weakly or not at all. In rev-vdW-DF2, 7 differences between them of over 0.2 eV (0.61 on average) were 25% off, and 100% had the right sign. So rev-vdW-DF2 missed our pass mark (0.2 eV and 25%, with differences under 50% off and 85% right in sign). Trends between faces are barely tested. No measured case had a halogen, a precursor or a large ligand, or was on Mo or a compound.", "No measured case had B, Si, P, a bare cluster or a C–C scission, and the error in an energy of formation grows with each atom.", "A random 75 early fragments were searched again, about three times as hard and from another seed. In rev-vdW-DF2 that found a state over 0.1 eV lower (3% of a mean formation energy) in 6 of them, by at most 0.8 eV. The larger ones among them had had about 50 to 65 starts on PET-MAD, where later ones have 112."], "adsorption_energy_eV": {"reaction": "SiO(g) → SiO*", "rev-vdW-DF2": -4.48, "r²SCAN+rVV10": -5.09, "optB88-vdW": -4.32, "RPBE": -3.88, "range": "1.21 eV, 27% of their mean size (0.77 eV without RPBE)", "signs": "agree"}, "formation_energy_eV": {"reaction": "H2O(g) + SiH4(g) → SiO* + 3 H2(g)", "rev-vdW-DF2": -3.17, "r²SCAN+rVV10": -3.34, "optB88-vdW": -3.09, "RPBE": -2.53, "range": "0.81 eV, 27% of their mean size (0.25 eV without RPBE)", "signs": "agree"}, "desorption": {"about": "Whole, by detailed balance with an ideal gas, assuming that every collision sticks with no barrier, on 15 sites a nm². It may react sooner. The adsorbate's atoms vibrate harmonically on a rigid slab, with imaginary modes and those under 50 cm⁻¹ raised to that, which understates the entropy of what is loosely bound.", "°C": [200, 300, 400], "rev-vdW-DF2_zero_point_change_on_adsorbing_eV": 0.04, "free_energy_of_adsorption_at_10_Pa_eV": {"rev-vdW-DF2": [-3.24, -2.98, -2.74], "r²SCAN+rVV10": [-3.85, -3.6, -3.35], "optB88-vdW": [-3.08, -2.82, -2.57], "RPBE": [-2.64, -2.39, -2.14]}, "log10_rate_constant_per_s": {"rev-vdW-DF2": [-30.4, -22.2, -16.5], "r²SCAN+rVV10": [-36.9, -27.6, -21.1], "optB88-vdW": [-28.7, -20.8, -15.3], "RPBE": [-24.0, -17.0, -12.0], "range": [12.9, 10.6, 9.1], "range_without_RPBE": [8.2, 6.8, 5.8]}}, "in_rev-vdW-DF2": {"bonded": "O to 2 Mo; Si to 6 Mo", "bonds_to_the_slab_Å": {"O1–Mo(s)": [2.15, 2.15], "Si2–Mo(s)": [2.49, 2.51, 2.74, 2.84, 2.88, 2.99]}, "own_bonds_Å": {"O1–Si2": 1.74}, "bader_charge_e": -0.89, "bader_charges_e": {"O1": -1.37, "Si2": 0.48}, "work_function_eV": {"clean": 4.45, "with_it": 4.58}, "d_band_centre_of_the_bonded_atoms_when_clean_eV": -0.2, "largest_move_of_a_slab_atom_Å": 0.18, "wavenumbers_cm-1": "166 220 251 276 365 643", "poses_and_their_eV_above_it_on_the_structures_mesh": [["O to 2 Mo; Si to 6 Mo", 0.0], ["O to 2 Mo; Si to 6 Mo", 0.45]], "structure_Å": "O1 0.00 0.00 1.46; Si2 1.24 0.90 0.65; Mo(s) -1.64 0.34 0.11; Mo(s) 0.30 -1.60 0.05; Mo(s) 0.22 1.10 -1.61; Mo(s) 2.28 -0.80 -1.38; Mo(s) 3.24 1.63 -0.69; Mo(s) 1.21 3.46 -0.68"}, "run_times": ["a search for a fragment's poses with the learned potential PET-MAD (68 atoms): 220 s on 16 vCPUs (AMD EPYC).", "relaxations with a learned potential, and not DFT (68 atoms): 5 s on one shared H100.", "rev-vdW-DF2 relaxation of a slab, 3 runs (66 to 68 atoms): 29 to 157 s each on 16 vCPUs (AMD EPYC, Intel Xeon).", "rev-vdW-DF2 single point on a slab, with a search for lower electronic states, 3 runs (66 to 68 atoms): 15 to 878 s each on 16 vCPUs (AMD EPYC, Intel Xeon).", "r²SCAN+rVV10 single point on a slab, with a search for lower electronic states, 2 runs (66 to 68 atoms): 109 to 156 s each on 16 vCPUs (AMD EPYC).", "optB88-vdW single point on a slab, with a search for lower electronic states, 2 runs (66 to 68 atoms): 31 to 53 s each on 16 vCPUs (AMD EPYC).", "RPBE single point on a slab, with a search for lower electronic states, 2 runs (66 to 68 atoms): 29 to 37 s each on 16 vCPUs (AMD EPYC).", "rev-vdW-DF2 force constants of an adsorbate by finite differences in the DFT code (68 atoms): 237 s on 16 vCPUs (Intel Xeon)."]}